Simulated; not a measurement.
{"formula": "BaSr7Mo8O24", "space_group": "P2", "property": "band gap and magnetic moments under pressure", "method": {"name": "r²SCAN+U (U = 2.7 eV on Mo), from cells of slightly less and more volume with the shape and atoms relaxed, at 0 K", "program": "dft", "known_error": "In our tests of r²SCAN on nine mostly stiff crystals without moments, the gap's dE/d ln V was on average 1.0 eV from the measured one and its dE/dP 7 meV per GPa, though a soft crystal's error per GPa can be many times that, and those tests say nothing of a magnet's slopes."}, "notes": ["The remaining notes are on the crystal's structure and ground state.", "The gap in r²SCAN+U may be too narrow, but a U on Mo or W can also open a gap in a crystal that is really a metal.", "r²SCAN+U can choose the wrong magnetic order, or give one to a crystal that really has none.", "With a U, an order of the d orbitals can distort a crystal far more than it really does."], "caution": "Some of these results are doubtful; see the notes after them.", "values": {"gap_slope_with_pressure_meV_per_GPa": -8.0, "gap_slope_with_log_volume_eV": 1.4, "least_direct_gap_slope_with_log_volume_eV": null, "log_moment_slope_with_log_volume": 0.46, "hydrostatic_bulk_modulus_GPa": 174}, "structure": {"cell": {"a": 7.892, "b": 8.129, "c": 8.077, "beta": 90.08}, "sites": [["Ba", "1a", 0, 0, 0], ["Sr", "1a", 0, 0.4987, 0], ["Sr", "1b", 0, 0.0047, 0.5], ["Sr", "1b", 0, 0.5002, 0.5], ["Sr", "1c", 0.5, 0.0134, 0], ["Sr", "1c", 0.5, 0.5113, 0], ["Sr", "1d", 0.5, 0.0168, 0.5], ["Sr", "1d", 0.5, 0.5193, 0.5], ["Mo", "2e", 0.2509, 0.2588, 0.2514], ["Mo", "2e", 0.2508, 0.2588, 0.7483], ["Mo", "2e", 0.251, 0.7567, 0.2511], ["Mo", "2e", 0.251, 0.7567, 0.7489], ["O", "2e", 0.0004, 0.2543, 0.7747], ["O", "2e", 0.0001, 0.7688, 0.7171], ["O", "2e", 0.22, 0.2345, 0.4953], ["O", "2e", 0.2208, 0.7302, 0.9948], ["O", "2e", 0.2404, 0.5125, 0.2746], ["O", "2e", 0.2409, 0.5036, 0.7248], ["O", "2e", 0.2654, 0.003, 0.2322], ["O", "2e", 0.2652, 0.013, 0.7682], ["O", "2e", 0.279, 0.2806, 0.005], ["O", "2e", 0.2851, 0.7793, 0.5051], ["O", "2e", 0.4996, 0.2688, 0.2814], ["O", "2e", 0.4999, 0.744, 0.2191]], "relaxed_in": "r²SCAN+U (U = 2.7 eV on Mo)", "starting_structure": "a guess, made by putting other elements into another crystal's structure, and relaxing or resizing it with learned potentials"}, "ground_state": {"method": "r²SCAN+U", "program": "dft", "energy_above_hull_meV_per_atom": 3, "band_gap_eV": 0.99, "magnetic_order": "antiferromagnetic"}, "notes_on_the_results": {"notes": ["With 2% less and more volume (steps of 0.02 in ln V), and the shape and atoms relaxed, in the same magnetic order, the pressure changes by +3.64 and −3.34 GPa, which is a bulk modulus of 174 GPa. Each 1% of volume changes a by 0.32%, b by 0.29% and c by 0.38%, and the angles too.", "The r²SCAN+U gap changes by −30 meV when squeezed and by +26 meV when stretched, so dE/d ln V is 1.40 eV and dE/dP is −8.0 meV per GPa.", "The least direct gap is given no slope, since the cell folds the bands of a smaller one.", "The integral of the spin density's size, which is 0.37 μB per atom, changes by −0.92% when squeezed and by +0.91% when stretched, so d ln m/d ln V is 0.46.", "Its elastic constants didn't settle whether the structure is mechanically stable, and these results are for it with its symmetry kept.", "The remaining notes are on the crystal's structure and ground state.", "The crystal's structure is within 0.1 Å of space group Pmm2.", "The crystal's relaxation began in space group Pm-3m with 40 atoms in the primitive cell, and didn't keep that symmetry."]}, "run_times": {"this_property": ["r²SCAN+U relaxation in a fixed cell, 9 runs (40 atoms, 90 k-points, spin-polarised): from 2.2 min (1 step) to 22 min (6 steps) on 16 vCPUs, summing to 82 min.", "r²SCAN+U single point with band energies, 3 runs (40 atoms, 90 k-points, bands at 62 k-points, spin-polarised): 1.9 to 2.5 min each on 16 vCPUs (AMD EPYC), summing to 6.2 min.", "Together these used 23 vCPU-hours."]}}